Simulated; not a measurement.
{"formula": "Gd2MgO2Se2", "space_group": "P4_2/nmc", "property": "altermagnetism and spin splitting", "method": {"name": "r²SCAN", "program": "dft", "known_error": "Its classing of a given order agreed with a second analysis for all 137 antiferromagnets in our tests, so it is as sure as the calculated order and structure."}, "notes": ["In the calculated order, spins are opposed in all of the Gd–Gd pairs at 3.60 Å and in none at 3.90 Å. The real crystal's pattern can be another.", "The remaining notes are on the crystal's structure and ground state.", "The gap in r²SCAN is typically 20 to 30% too narrow, by our tests.", "r²SCAN can choose the wrong magnetic order, or give one to a crystal that really has none."], "structure": {"origin_choice": 2, "cell": {"a": 3.898, "c": 18.356}, "sites": [["Gd", "4d", 0.25, 0.25, 0.0629], ["Mg", "2a", 0.75, 0.25, 0.75], ["O", "4c", 0.75, 0.25, 0.5007], ["Se", "4d", 0.25, 0.25, 0.3421]], "relaxed_in": "r²SCAN", "starting_structure": "a calculated one, made by putting other elements into a structure from the Materials Project or the Crystallography Open Database and relaxing it with the learned potential PET-OMat"}, "values": {"is_altermagnet": false, "largest_spin_moment_within_a_sphere_μB": 6.85, "best_other_order_less_best_altermagnet_meV_per_magnetic_atom": -4.8}, "ground_state": {"method": "r²SCAN", "program": "dft", "energy_above_hull_meV_per_atom": 29, "magnetic_order": "antiferromagnetic"}, "notes_on_the_results": {"notes": ["It isn't an altermagnet, since an inversion takes one spin's atoms to the other's, which makes the two spins' bands the same at every k-point. Of the orders that were searched, the best altermagnet lies 4.8 meV per Gd higher. That compares the best order of each sort on the structure and k-points of the search's rougher runs, and so leaves out what each gains by relaxing."]}}